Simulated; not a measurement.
{"formula": "Na4Pd3RhO8", "space_group": "C2/m", "property": "magnetic ground state among collinear orders", "method": {"name": "r²SCAN", "program": "dft", "known_error": "On oxides and halides that come out as metals without a U in our tests, it told rightly whether a magnet has a net moment or is an antiferromagnet in 25 of 44, and gave moments to 32 of 38 that have no magnetic order. Its competing phases and elements may have used any of our builds. Put on one zero, their energies agreed within 0.13 meV per atom in nine of ten, but about one magnetic run in fifty ended in another state."}, "notes": ["The moments are spins alone, and a site's is that within a sphere whose radius is about 0.4 of its atom's shortest bond. That holds only a third to three quarters of a 4d or 5d ion's spin.", "A label such as O2 counts that element's sites, in the structure's order.", "Without a U, r²SCAN can turn an insulating oxide or halide with moments into a metal.", "r²SCAN can give a metal moments that are too large, or that the real one lacks, and can choose the wrong order."], "caution": "Some of these results are doubtful; see the notes after them.", "structure": {"cell": {"a": 11.671, "b": 6.009, "c": 5.988, "beta": 115.79}, "sites": [["Na", "2a", 0, 0, 0], ["Na", "2b", 0, 0.5, 0], ["Na", "4f", 0.25, 0.25, 0.5], ["Pd", "2c", 0, 0, 0.5], ["Pd", "4e", 0.25, 0.25, 0], ["Rh", "2d", 0, 0.5, 0.5], ["O", "4i", 0.1899, 0, 0.7473], ["O", "4i", 0.3163, 0, 0.2524], ["O", "8j", 0.0351, 0.2504, 0.315]], "relaxed_in": "r²SCAN", "starting_structure": "a calculated one from the Alexandria database"}, "values": {"magnetic_order": "ferromagnetic", "kind_of_order_is_decided_in_this_method": false, "net_moment_μB_per_formula_unit": 1.0, "magnetisation_T": 0.062, "site_moments_μB": {"Rh": 0.47, "O2": 0.05, "O3": 0.05}, "spin_polarisation_at_fermi_level_percent": -100, "whole_band_gap_of_the_insulating_spin_eV": 1.25, "list_of_orders": [{"order": "spins opposed in all of the Rh–Rh pairs at 5.99 Å, none at 6.01 Å and all at 6.56 Å", "energy_meV_per_magnetic_atom": -0.2}, {"order": "parallel spins", "energy_meV_per_magnetic_atom": 0}, {"order": "spins opposed in none of the Rh–Rh pairs at 5.99 Å, all at 6.01 Å and half at 6.56 Å", "energy_meV_per_magnetic_atom": 1.6}, {"order": "spins opposed in all of the Rh–Rh pairs at 5.99 Å, all at 6.01 Å and half at 6.56 Å", "energy_meV_per_magnetic_atom": 1.7}]}, "ground_state": {"method": "r²SCAN", "program": "dft", "energy_above_hull_meV_per_atom": 42}, "notes_on_the_results": {"notes": ["By their coarse meshes of k-points, the list's energies can be several meV off.", "The polarisation is averaged over about 0.1 eV, and is negative since it favours the minority spin.", "The magnetic order is undecided, since the lowest states are too close to rank with confidence. One of them has opposed spins and no net moment, and the values are for another.", "No state is clearly lower than this one, of those found from 13 collinear starts. The list's distances and energies, per Rh, are from rougher runs with fewer k-points, on the structure relaxed from parallel spins. With the full k-points, and relaxed only where that promised a gain, the best other state lies 0.2 meV per Rh lower. That is so slight that parallel spins are shown by convention. The list leaves out further states, from +4.3 up.", "The ground state's Fermi level lies about 0.3 eV below a gap of about 0.7 eV, with 1 hole between them for every 16 atoms. It is a half-metal, with its gap in the majority spin.", "The ground state leaves out spin–orbit coupling, which is strong on Rh, and can change or remove the moments, and with them the order and any gap."]}}